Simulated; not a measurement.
{"material": "amorphous Si₉₅H₅ at 2.404 g/cm³", "family": "covalent amorphous films", "design": {"base": "Si", "second": "H", "second_percent": 5, "third": null, "third_percent": 0, "fourth": null, "fourth_percent": 0, "packing": 104}, "nominal_atomic_percent": {"H": 5.0, "Si": 95.0}, "method": "One cell of this glass, which learned potentials quenched from the melt and DFT then relaxed. One cell's values scatter about the glass's. Springs hindered gas molecules from forming while it was hot, and where there is Si they also hinder any O from bonding to C or H. The density is an input. So fast a quench leaves far more dangling bonds than a real film has, and the composition may really crystallise or unmix. VASP then calculated the cells in r²SCAN+rVV10 at one k-point, without spin. A cell counts as relaxed if no force is over 0.15 eV/Å. A learned potential proposes how the ions follow a strain or a field, and directions in which it slides are pinned. That can leave one cell's modulus a fifth too high. The moduli are Voigt's averages, an upper bound. Neighbours are counted within 0.4 Å of the sum of their covalent radii but not across four-membered rings, and their means are over the atoms other than hydrogen. The mean bond length averages each kind of bond's median, and leaves out bonds to hydrogen. The formation energy is from the elements' crystals and molecules, whose runs had their own cutoff and k-meshes, with no correction. The electrons' responses are plain r²SCAN's. The spectrum is of independent electrons on a finer mesh, with the empty bands raised by HSE06's shift. The index is at 633 nm, from ε∞ in a finite field, with that spectrum's dispersion. A defect's absorption can pull a cell's index below √ε∞.", "check_against_measurements": {"summary": "Against measurements on deposited films, at their measured densities, this method's mean error, and its root-mean-square error in a change, were: Young's modulus 15% high and 31% (9 cases, and 4 with no value); index 31% high and 76% (10 cases, and 7 with no value); dielectric constant κ 4% low and 23% (13 cases, and 1 with no value). Over amorphous materials of all sorts, they were 1% high and 2% for 50 bond lengths, and 1% high and 13% for 53 coordination numbers. The index did no better than predicting no change. No formation energy or thermal conductivity was compared.", "properties": {"Young's modulus": {"bar": "missed, with an error in a change of 31%, against a bar of 22% and 143% for predicting no change", "least_change_taken_as_resolved": "37%"}, "dielectric constant κ": {"bar": "missed, with an error in a change of 23%, against a bar of 15% and 40% for predicting no change", "least_change_taken_as_resolved": "27%"}, "mean bond length": {"bar": "missed, with an error in a change of 2.7% among films, against a bar of 2% and 22% for predicting no change", "least_change_taken_as_resolved": "4%"}, "mean coordination number": {"bar": "missed, with an error in a change of 13% (15% among films), against a bar of 10% and 69% for predicting no change", "least_change_taken_as_resolved": "17%"}}, "failed": {"refractive index": "an error in a change of 76%, against a bar of 3.5% and 18% for predicting no change"}}, "atoms_in_the_cell": {"H": 6, "Si": 100}, "density_g_per_cm3": 2.404, "youngs_modulus_gpa": 120.924, "mean_coordination": 4.02, "mean_bond_length_angstrom": 2.337, "formation_energy_ev_per_atom": 0.251, "pressure_gpa": 3.772, "bulk_modulus_gpa": 88.171, "shear_modulus_gpa": 47.554, "failures": [], "structure_from_the_learned_potential": {"cubic_cell_side_angstrom": 12.481, "positions_angstrom": {"H": [[9.06, 9.58, 9.871], [11.496, 8.644, 0.468], [8.42, 9.978, 11.491], [11.513, 10.683, 12.41], [9.599, 8.494, 11.881], [10.301, 0.516, 2.988]], "Si": [[3.06, 7.866, 3.91], [7.698, 0.397, 10.534], [0.403, 11.16, 0.264], [7.566, 0.471, 8.226], [11.024, 3.496, 4.074], [8.822, 5.993, 10.347], [7.042, 6.938, 11.677], [6.226, 2.493, 2.918], [0.203, 5.046, 9.856], [0.351, 2.164, 2.585], [9.324, 4.912, 5.082], [6.62, 0.229, 2.536], [4.158, 4.813, 5.331], [7.514, 4.176, 6.351], [10.605, 0.023, 4.36], [4.166, 4.997, 1.469], [5.735, 1.604, 11.035], [8.253, 9.443, 8.634], [0.37, 0.764, 6.787], [12.168, 7.763, 11.972], [8.529, 7.084, 8.29], [12.341, 10.923, 4.249], [3.15, 0.378, 4.567], [3.221, 11.4, 2.794], [5.103, 1.025, 5.686], [5.813, 3.154, 5.111], [1.331, 8.204, 2.437], [11.307, 1.025, 9.49], [0.091, 0.925, 0.66], [0.183, 5.178, 3.769], [6.204, 9.109, 2.054], [5.609, 5.133, 12.155], [4.459, 9.62, 3.498], [8.509, 11.9, 1.351], [2.507, 11.624, 9.369], [3.883, 6.482, 9.223], [2.225, 10.163, 7.366], [1.839, 2.274, 7.879], [5.508, 2.989, 9.138], [8.306, 5.65, 3.059], [1.897, 7.514, 0.329], [5.912, 9.813, 9.214], [12.372, 9.661, 8.103], [1.107, 10.502, 2.338], [1.988, 4.15, 4.85], [9.08, 11.332, 7.455], [6.531, 7.096, 3.2], [7.81, 3.706, 1.831], [11.017, 5.86, 11.267], [4.485, 6.114, 3.453], [11.836, 7.259, 3.162], [5.408, 10.196, 0.132], [11.312, 8.866, 4.701], [2.157, 5.266, 0.466], [10.303, 2.407, 7.821], [8.766, 8.018, 0.533], [1.193, 1.066, 9.724], [1.569, 6.894, 9.289], [10.198, 1.035, 0.706], [4.215, 4.519, 10.322], [0.494, 8.78, 10.104], [4.128, 2.779, 1.986], [5.326, 12.361, 7.882], [3.593, 8.915, 11.835], [10.037, 6.542, 1.832], [7.504, 11.054, 11.908], [7.037, 3.356, 12.127], [11.812, 7.877, 6.696], [3.958, 1.428, 0.098], [2.938, 8.009, 6.222], [1.283, 6.644, 7.013], [0.481, 4.306, 1.663], [9.94, 2.936, 1.989], [8.802, 11.377, 5.198], [1.556, 11.643, 5.702], [1.995, 4.013, 11.027], [11.33, 11.751, 7.994], [4.773, 11.817, 10.095], [11.447, 4.426, 7.915], [10.884, 4.674, 0.752], [8.47, 9.703, 2.18], [4.109, 1.869, 7.702], [5.224, 7.969, 10.43], [2.415, 2.291, 3.543], [4.739, 12.079, 1.251], [1.868, 10.304, 11.109], [7.894, 2.835, 8.258], [5.75, 9.87, 5.354], [11.125, 1.83, 5.686], [1.06, 4.271, 6.93], [4.519, 6.45, 7.001], [8.568, 3.639, 10.391], [9.052, 9.23, 4.405], [7.202, 8.037, 5.199], [6.63, 11.94, 4.739], [9.648, 1.621, 11.026], [4.639, 10.211, 7.317], [10.222, 6.204, 6.923], [1.781, 1.838, 11.789], [6.844, 6.407, 6.867]]}}, "structure_relaxed_by_dft": {"cubic_cell_side_angstrom": 12.481, "positions_angstrom": {"H": [[9.075, 9.674, 9.847], [11.506, 8.639, 0.517], [8.393, 9.955, 11.49], [11.559, 10.672, 12.314], [9.618, 8.488, 11.821], [10.339, 0.492, 2.937]], "Si": [[3.048, 7.854, 3.86], [7.734, 0.399, 10.515], [0.444, 11.133, 0.231], [7.586, 0.506, 8.211], [10.925, 3.563, 4.139], [8.822, 6.012, 10.366], [7.039, 6.941, 11.712], [6.24, 2.491, 2.951], [0.18, 5.031, 9.869], [0.359, 2.046, 2.623], [9.291, 4.977, 5.113], [6.643, 0.232, 2.513], [4.127, 4.81, 5.353], [7.497, 4.213, 6.373], [10.654, 0.019, 4.313], [4.122, 4.96, 1.474], [5.823, 1.662, 11.069], [8.225, 9.511, 8.635], [0.365, 0.787, 6.725], [12.153, 7.76, 11.99], [8.498, 7.142, 8.324], [12.362, 10.897, 4.247], [3.164, 0.398, 4.577], [3.232, 11.414, 2.807], [5.139, 0.993, 5.672], [5.797, 3.169, 5.146], [1.326, 8.194, 2.397], [11.32, 1.01, 9.484], [0.142, 0.878, 0.665], [0.147, 5.156, 3.766], [6.247, 9.11, 2.108], [5.582, 5.152, 12.178], [4.468, 9.627, 3.52], [8.532, 11.898, 1.327], [2.536, 11.61, 9.408], [3.846, 6.498, 9.197], [2.257, 10.122, 7.322], [1.809, 2.308, 7.856], [5.452, 3.007, 9.157], [8.301, 5.674, 3.071], [1.904, 7.477, 0.301], [5.872, 9.81, 9.219], [12.411, 9.676, 8.121], [1.125, 10.498, 2.327], [1.963, 4.149, 4.845], [9.084, 11.367, 7.404], [6.497, 7.067, 3.187], [7.835, 3.705, 1.874], [11.01, 5.835, 11.302], [4.451, 6.079, 3.455], [11.839, 7.238, 3.145], [5.437, 10.143, 0.207], [11.325, 8.844, 4.695], [2.104, 5.221, 0.472], [10.263, 2.387, 7.834], [8.8, 8.036, 0.505], [1.231, 1.053, 9.699], [1.531, 6.891, 9.284], [10.237, 1.04, 0.715], [4.189, 4.549, 10.334], [0.496, 8.784, 10.133], [4.146, 2.744, 1.999], [5.316, 12.434, 7.914], [3.643, 8.858, 11.868], [10.027, 6.545, 1.818], [7.487, 11.044, 11.893], [7.062, 3.414, 12.163], [11.795, 7.901, 6.72], [3.996, 1.406, 0.064], [2.887, 8.015, 6.153], [1.25, 6.651, 7.004], [0.449, 4.227, 1.69], [9.955, 2.91, 2.049], [8.826, 11.38, 5.14], [1.577, 11.637, 5.692], [1.985, 3.984, 11.011], [11.348, 11.759, 7.966], [4.786, 11.804, 10.116], [11.398, 4.428, 7.93], [10.857, 4.641, 0.786], [8.522, 9.703, 2.17], [4.092, 1.95, 7.662], [5.241, 7.939, 10.404], [2.429, 2.287, 3.533], [4.751, 12.063, 1.243], [1.94, 10.261, 11.127], [7.8, 2.892, 8.297], [5.772, 9.858, 5.369], [11.085, 1.836, 5.664], [0.996, 4.286, 6.904], [4.487, 6.496, 6.979], [8.595, 3.646, 10.399], [9.063, 9.204, 4.399], [7.193, 8.014, 5.19], [6.645, 11.921, 4.711], [9.688, 1.637, 11.032], [4.647, 10.264, 7.299], [10.185, 6.242, 6.963], [1.802, 1.805, 11.779], [6.81, 6.438, 6.9]]}}, "run_times": ["melt and quenches on learned NEPs in LAMMPS, and an anneal on PET-MAD-S 1.6, 6 runs (101 to 106 atoms): 3,317 to 3,671 s each on 4 vCPUs (AMD EPYC).", "r²SCAN+rVV10 relaxation in VASP, 6 runs (101 to 106 atoms): 135 to 856 s each on 16 vCPUs (AMD EPYC).", "a step, with no result, 4 runs: 34 to 114 s each on 16 vCPUs (AMD EPYC, Intel Xeon).", "r²SCAN+rVV10 elastic constants in VASP, 6 runs (101 to 106 atoms): 477 to 662 s each on 16 vCPUs (AMD EPYC, Intel Xeon).", "HSE06 levels in VASP, 4 runs (101 to 106 atoms): 58 to 277 s each on 16 vCPUs (AMD EPYC, Intel Xeon).", "r²SCAN optical spectrum in VASP, 4 runs (101 to 106 atoms): 197 to 329 s each on 16 vCPUs (AMD EPYC, Intel Xeon)."]}